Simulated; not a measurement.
{"material": "amorphous Sb₃₈Ge₂₀Te₂₃Se₁₉", "family": "infrared chalcogenide glasses", "design": {"base": "Sb", "second": "Se", "second_percent": 19, "third": "Ge", "third_percent": 20, "fourth": "Te", "fourth_percent": 23}, "nominal_atomic_percent": {"Ge": 20.0, "Sb": 38.0, "Se": 19.0, "Te": 23.0}, "method": "One cell of this glass, which learned potentials quenched from the melt and DFT then relaxed. One cell's values scatter about the glass's. The melts were cooled under a load, which was chosen to bring six trial glasses near their measured densities. So fast a quench leaves more disorder than a real glass has, and the composition may really crystallise or unmix. The cells were relaxed in r²SCAN+rVV10 at one k-point, without spin, first by VASP and then more tightly by our DFT code, which moved this cell's atoms by up to 0.62 Å. The density, the neighbours, the spectrum and HSE06's levels are our DFT code's, of the cells as it left them. The moduli, the formation energy and any dielectric constant are VASP's, of the cells as VASP had left them. A cell counts as relaxed if no force is over 0.15 eV/Å. A learned potential proposes how the ions follow a strain or a field, and directions in which it slides are pinned. That can leave one cell's modulus a fifth too high. The moduli are Voigt's averages, an upper bound. Neighbours are counted within 0.4 Å of the sum of their covalent radii but not across four-membered rings, and their means are over the atoms. The mean bond length averages each kind of bond's median. The formation energy is from the elements' crystals and molecules, whose runs had their own cutoff and k-meshes, with no correction. The electrons' responses are plain r²SCAN's. The spectrum is our DFT code's, of independent electrons on a 2×2×2 mesh, with the empty bands raised by HSE06's shift. Tauc's line is fitted where α is 100,000 to 400,000 per cm. The index is at 1550 nm, from that spectrum alone. The index leaves out the defects' absorption, below the Tauc gap or under 0.25 eV in r²SCAN. A nearly gapless cell's index can be a fifth from the others'. In plain r²SCAN this cell's gap is 0.55 eV at Γ, but 0.29 eV on the spectrum's mesh, so a gap at Γ overstates its band gap.", "check_against_measurements": {"summary": "Against measurements on chalcogenide films and glasses, this method's mean error, and its root-mean-square error in a change, were: density 3% low and 4% (32 cases, and 1 with no value); Young's modulus 14% low and 20% (32 cases); index 7% high and 11% (18 cases); dielectric constant κ 4% high and 24% (8 cases, and 2 with no value); Tauc gap 22% low and 29% (27 cases). Over amorphous materials of all sorts, they were 1% high and 2% for 50 bond lengths, and 1% high and 13% for 53 coordination numbers. Between like materials the Tauc gap did no better than predicting no change. There were too few cases to judge dielectric constant κ. No formation energy or thermal conductivity was compared. The check didn't have our DFT code's relaxation, spectra and levels, so the errors with those are untested.", "properties": {"density": {"bar": "met", "least_change_taken_as_resolved": "10%"}, "Young's modulus": {"bar": "missed, with an error in a change of 20%, against a bar of 13% and 44% for predicting no change", "least_change_taken_as_resolved": "22%"}, "refractive index": {"bar": "missed, with an error in a change of 11%, against a bar of 3.5% and 22% for predicting no change", "least_change_taken_as_resolved": "13%"}, "mean bond length": {"bar": "missed, with an error in a change of 2.7% among films, against a bar of 2% and 22% for predicting no change", "least_change_taken_as_resolved": "4%"}, "mean coordination number": {"bar": "missed, with an error in a change of 13% (15% among films), against a bar of 10% and 69% for predicting no change", "least_change_taken_as_resolved": "17%"}}, "failed": {"Tauc gap, between like materials": "an error in a change of 29%, against a bar of 9% and 24% for predicting no change"}}, "atoms_in_the_cell": {"Ge": 20, "Sb": 38, "Se": 19, "Te": 23}, "density_g_per_cm3": 5.581, "youngs_modulus_gpa": null, "mean_coordination": 2.82, "mean_bond_length_angstrom": 2.728, "formation_energy_ev_per_atom": 0.012, "refractive_index": 4.816, "tauc_gap_ev": 0.53, "bulk_modulus_gpa": null, "shear_modulus_gpa": null, "hse06_gap_between_levels_at_gamma_ev": 0.719, "failures": ["It gave no response to a field. The electrons didn't reach self-consistency."], "structure_from_the_learned_potential": {"cubic_cell_side_angstrom": 14.478, "positions_angstrom": {"Ge": [[5.642, 11.441, 9.782], [7.167, 0.141, 11.217], [8.252, 7.052, 6.831], [3.74, 5.763, 5.384], [9.162, 12.266, 9.144], [3.546, 5.751, 1.766], [10.082, 5.11, 12.725], [7.914, 3.403, 12.991], [12.27, 1.379, 4.787], [4.181, 6.011, 12.297], [6.54, 8.457, 1.195], [5.142, 5.26, 14.429], [9.646, 1.104, 0.802], [13.615, 8.765, 14.221], [13.631, 5.321, 4.097], [14.131, 10.402, 5.206], [14.367, 7.259, 7.275], [14.156, 1.565, 1.846], [1.206, 2.936, 7.352], [7.886, 12.373, 1.507]], "Sb": [[11.663, 13.98, 1.439], [9.394, 2.609, 4.383], [3.87, 8.688, 12.156], [7.494, 4.753, 4.113], [11.762, 6.349, 9.046], [1.233, 12.663, 0.079], [1.75, 9.301, 2.316], [11.035, 12.582, 6.689], [1.285, 6.724, 0.495], [12.848, 3.361, 13.203], [6.418, 12.494, 7.438], [7.563, 6.12, 0.59], [1.047, 8.643, 11.052], [9.564, 9.251, 13.096], [4.958, 4.637, 10.067], [12.541, 2.251, 10.541], [12.389, 8.524, 4.41], [3.486, 9.305, 7.717], [1.564, 5.559, 12.343], [6.571, 9.955, 13.457], [5.472, 8.781, 9.733], [3.571, 1.076, 1.388], [13.144, 12.907, 4.752], [8.125, 6.888, 12.247], [7.293, 0.563, 4.781], [11.584, 9.83, 10.938], [2.461, 0.849, 8.49], [7.759, 10.832, 5.158], [14.107, 12.8, 8.961], [11.198, 10.166, 2.255], [6.63, 0.856, 7.67], [1.225, 2.758, 12.867], [9.554, 2.985, 7.52], [1.876, 10.966, 9.494], [11.188, 7.871, 0.537], [4.058, 12.702, 5.857], [9.708, 6.593, 4.614], [10.376, 4.097, 10.157]], "Se": [[13.298, 0.6, 14.097], [7.547, 0.374, 1.597], [13.889, 10.549, 1.527], [3.789, 4.145, 3.501], [1.667, 2.944, 1.007], [8.871, 0.292, 9.341], [7.556, 12.01, 11.161], [14.249, 9.751, 7.543], [3.152, 14.296, 13.675], [3.705, 12.378, 10.816], [1.938, 10.639, 4.537], [6.126, 12.307, 14.266], [3.01, 10.852, 0.675], [13.436, 10.599, 12.567], [3.26, 4.127, 7.158], [13.777, 5.506, 1.586], [11.108, 12.36, 10.658], [7.278, 3.518, 10.594], [0.672, 0.211, 10.37]], "Te": [[4.232, 1.049, 5.652], [10.208, 12.143, 14.333], [11.315, 4.947, 6.422], [6.92, 4.747, 6.923], [0.191, 2.738, 4.865], [4.503, 7.99, 2.832], [9.644, 13.278, 4.307], [1.262, 13.934, 2.635], [10.167, 3.468, 1.687], [8.452, 9.052, 2.947], [14.327, 4.142, 9.293], [11.864, 1.091, 7.39], [5.535, 11.796, 3.603], [12.48, 6.313, 12.126], [9.403, 1.124, 12.634], [2.152, 7.057, 8.876], [3.783, 2.144, 10.674], [10.656, 9.643, 6.351], [0.803, 13.575, 6.502], [6.268, 8.612, 6.213], [5.357, 2.726, 13.992], [9.143, 7.676, 9.226], [1.248, 6.85, 4.86]]}}, "structure_relaxed_by_dft": {"cubic_cell_side_angstrom": 14.625, "positions_angstrom": {"Ge": [[5.744, 11.701, 10.113], [7.203, 0.339, 11.41], [8.141, 6.878, 6.786], [3.782, 5.603, 5.344], [9.256, 12.641, 9.457], [3.674, 5.75, 1.722], [10.208, 5.267, 12.749], [7.932, 3.53, 13.151], [12.522, 1.331, 4.982], [4.154, 6.035, 12.362], [6.653, 8.411, 1.316], [5.215, 5.324, 14.47], [9.545, 1.254, 0.846], [13.468, 8.357, 13.989], [13.805, 5.658, 4.029], [14.473, 10.459, 5.155], [0.175, 7.302, 7.206], [14.286, 1.625, 1.969], [1.153, 2.889, 7.52], [7.833, 12.651, 1.758]], "Sb": [[11.506, 14.294, 1.643], [9.832, 2.352, 4.391], [3.987, 8.724, 12.118], [7.782, 4.402, 4.186], [11.851, 6.487, 8.913], [1.281, 13.106, 14.503], [0.804, 9.78, 1.896], [11.2, 12.285, 6.747], [1.417, 6.797, 0.588], [13.018, 3.367, 13.448], [6.431, 12.606, 7.707], [7.679, 6.113, 0.411], [1.344, 8.778, 10.864], [9.53, 9.396, 13.327], [4.99, 4.693, 10.153], [12.681, 2.357, 10.714], [12.825, 8.59, 4.178], [3.966, 9.55, 7.601], [1.527, 5.639, 12.571], [6.641, 10.035, 13.819], [5.761, 9.055, 9.853], [3.595, 1.264, 1.479], [13.344, 12.9, 4.948], [8.227, 7.057, 12.291], [7.256, 0.561, 4.876], [11.46, 10.202, 11.139], [2.555, 0.845, 8.614], [7.671, 10.612, 5.452], [14.444, 12.778, 9.219], [11.377, 10.446, 2.311], [6.436, 0.884, 7.607], [1.251, 2.827, 13.078], [9.905, 2.881, 7.557], [2.235, 11.157, 9.486], [11.134, 8.12, 0.699], [4.043, 12.343, 6.244], [9.719, 6.554, 4.608], [10.563, 4.252, 10.194]], "Se": [[13.214, 0.693, 14.412], [7.438, 0.535, 1.645], [13.634, 11.663, 1.651], [4.042, 4.076, 3.383], [1.624, 3.037, 1.065], [8.835, 0.496, 9.502], [7.637, 12.383, 11.474], [0.222, 9.796, 7.423], [3.372, 14.56, 13.891], [3.766, 12.477, 11.206], [1.947, 10.694, 4.089], [6.056, 12.329, 0.061], [2.513, 10.847, 0.259], [13.36, 10.522, 12.782], [3.147, 4.168, 7.235], [13.978, 5.567, 1.552], [11.222, 12.748, 10.983], [7.376, 3.763, 10.731], [0.797, 0.18, 10.483]], "Te": [[4.45, 0.912, 5.466], [10.142, 12.388, 0.113], [11.518, 4.981, 6.483], [7.106, 4.475, 6.959], [0.17, 2.782, 5.041], [4.367, 8.189, 2.498], [9.545, 12.987, 4.554], [1.336, 14.148, 2.563], [10.364, 3.555, 1.828], [8.495, 9.071, 3.103], [14.522, 4.16, 9.5], [12.082, 0.946, 7.575], [5.608, 11.766, 3.922], [12.591, 6.486, 12.207], [9.474, 1.279, 12.819], [2.334, 7.009, 8.878], [3.803, 2.223, 10.784], [11.109, 9.369, 6.312], [0.813, 13.591, 6.726], [6.009, 8.153, 5.924], [5.35, 2.771, 14.008], [9.2, 7.752, 9.011], [1.453, 6.947, 4.75]]}}, "structure_as_vasp_had_left_it": {"cubic_cell_side_angstrom": 14.61, "positions_angstrom": {"Ge": [[5.651, 11.696, 10.124], [7.307, 0.313, 11.305], [8.127, 6.898, 6.709], [3.729, 5.745, 5.308], [9.199, 12.438, 9.329], [3.505, 5.742, 1.695], [10.148, 5.171, 12.697], [8.025, 3.429, 13.236], [12.506, 1.39, 4.89], [4.131, 6.028, 12.347], [6.581, 8.412, 1.289], [5.126, 5.272, 14.483], [9.76, 1.178, 0.803], [13.384, 8.232, 14.007], [13.753, 5.461, 4.004], [14.303, 10.46, 5.304], [0.078, 7.352, 7.313], [14.28, 1.649, 1.875], [1.204, 2.97, 7.413], [7.964, 12.612, 1.711]], "Sb": [[11.704, 14.129, 1.56], [9.84, 2.436, 4.279], [3.91, 8.737, 12.217], [7.676, 4.396, 4.105], [11.717, 6.538, 8.902], [1.358, 12.959, 0.059], [1.257, 9.597, 2.198], [11.137, 12.503, 6.788], [1.301, 6.864, 0.39], [13.071, 3.276, 13.391], [6.347, 12.548, 7.691], [7.589, 6.06, 0.486], [1.27, 8.815, 10.887], [9.547, 9.287, 13.381], [5.107, 4.721, 10.147], [12.714, 2.354, 10.619], [12.605, 8.52, 4.489], [3.955, 9.649, 7.705], [1.499, 5.584, 12.398], [6.656, 10.031, 13.751], [5.686, 9.043, 9.947], [3.642, 1.294, 1.46], [13.261, 12.944, 4.898], [8.17, 6.979, 12.34], [7.306, 0.617, 4.837], [11.457, 9.948, 11.114], [2.571, 0.877, 8.474], [7.614, 10.707, 5.438], [14.301, 12.958, 9.21], [11.498, 10.295, 2.417], [6.627, 0.856, 7.618], [1.335, 2.776, 12.994], [9.86, 2.918, 7.465], [2.077, 11.228, 9.497], [11.097, 7.97, 0.816], [4.004, 12.695, 6.068], [9.664, 6.555, 4.454], [10.534, 4.216, 10.136]], "Se": [[13.35, 0.59, 14.274], [7.628, 0.521, 1.606], [13.852, 11.191, 1.611], [3.88, 4.12, 3.434], [1.674, 3.058, 0.998], [8.967, 0.353, 9.389], [7.614, 12.323, 11.408], [14.541, 9.846, 7.628], [3.336, 14.513, 13.911], [3.693, 12.539, 11.192], [1.935, 10.65, 4.522], [6.165, 12.345, 0.018], [2.889, 10.968, 0.726], [13.328, 10.399, 12.794], [3.171, 4.295, 7.225], [13.956, 5.561, 1.521], [11.19, 12.485, 10.851], [7.417, 3.649, 10.811], [0.816, 0.317, 10.43]], "Te": [[4.41, 1.018, 5.601], [10.252, 12.292, 0.044], [11.447, 5.064, 6.441], [7.063, 4.48, 6.871], [0.211, 2.825, 4.905], [4.336, 8.116, 2.583], [9.529, 13.084, 4.524], [1.279, 14.181, 2.641], [10.498, 3.544, 1.694], [8.429, 9.117, 3.05], [14.499, 4.201, 9.368], [12.121, 1.076, 7.493], [5.587, 11.926, 3.823], [12.526, 6.39, 12.202], [9.587, 1.209, 12.749], [2.418, 7.234, 8.795], [3.875, 2.223, 10.638], [10.821, 9.596, 6.441], [0.767, 13.622, 6.686], [5.97, 8.235, 5.989], [5.293, 2.718, 13.97], [9.025, 7.664, 9.078], [1.27, 6.945, 4.825]]}}, "notes_on_the_results": {"why_null": "Values of youngs_modulus_gpa, bulk_modulus_gpa and shear_modulus_gpa that aren't known to be sound are left out."}, "run_times": ["melt and quench on a learned NEP in LAMMPS, and an anneal on PET-MAD-S 1.6, 6 runs (100 atoms): 840 to 1,222 s each on 4 vCPUs (AMD EPYC, Intel Xeon).", "r²SCAN+rVV10 relaxation in our DFT code, 6 runs (100 atoms): 94 to 152 s each on 8 vCPUs (AMD EPYC).", "r²SCAN optical spectrum and HSE06 levels in our DFT code, 6 runs (100 atoms): 119 to 159 s each on 16 vCPUs (AMD EPYC)."]}